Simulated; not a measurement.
{"material": "Bi(0001) on Ti-ended Ti₂SC(0001) (211 MAX structure)", "family": "metal films on conducting carbides and nitrides", "design": {"metal": "Bi(0001)", "substrate": "Ti2SC(0001):Ti"}, "interface": "Bi(0001) on Ti-ended Ti₂SC(0001) (211 MAX structure)", "metal_structure": "α-arsenic", "model": "A clean film on a clean face, at 0 K. It is strained to a common cell with at least six of its atoms to a layer, and never to a smaller one or a multiple of that, even where the two lattices match, so it usually meets the face at many different sites. The work of adhesion is the work to part them, or twice the metal's surface energy if that is less. The contact angle follows from it by the Young–Dupré equation.", "method": "r²SCAN+rVV10 with PAW at 450 eV, in the DFT code. The learned potential PET-MAD searched for the face's reconstruction and the film's placing, and DFT relaxed the lowest that it found, with the ceramic's lower half held and the film's outer layers rigid. There is no dipole correction. Each material's crystal and surface energy, and an insulator's band edges, were calculated once beforehand, and aren't among this design's timed runs.", "check_against_measurements": {"summary": "The work of adhesion was compared with published wetting, mostly read at second hand (Samsonov 1980, Xiao 1996, Nicholas 1998, Frage 2002, and others). Nearly all is of liquid drops, whose works were divided by 0.78, the median ratio of the liquids' measured tensions to the calculated surface energies. Only six pairs on these crystals were scored, too few for a verdict. Changes between Ag, Cu, Co and Ni on TiN were 0.89 J/m² off, against 1.68 for predicting none. The one change of substrate was 2.7 J/m² off, against a single doubtful angle for Co on ZrN, so the least change is supported only for a change of metal. On TiN and TiC, Ag, Cu, Co and Sn came out 0.5 to 1.2 J/m² too high. Pairs that reacted in the laboratory or were disputed were left out, though some are allowed here, such as Co on TiC. The angle was not scored, and the height is unchecked. Those six are all on the rock salt structure. Two that were found later, Cu on Mo₂C and Ag on Ti₂SnC, were missed by 0.1 and 0.2 J/m². The second was calculated to wet fully, so its value is just twice silver's surface energy. The other structures are unchecked, as are films of Sb, Bi and compounds.", "properties": {"work of adhesion": {"bar": "missed, with an error in a change of 1.30 J/m² where at most 0.45 was allowed, on 4 independent changes where 8 were needed", "least_change_taken_as_resolved": "1.5 J/m²"}}}, "warnings": ["This face's ending names its highest atoms, or an ionic crystal's highest cation, which needn't make up its whole outer plane.", "There is no spin–orbit coupling, which weakens the bonds of metallic bismuth, and lowers the conduction edge of a compound of lead or bismuth."], "caution": "Some of these results are doubtful; see the notes after them.", "work_of_adhesion_J_per_m2": 0.62, "work_to_part_J_per_m2": 2.53, "work_to_part_before_sides_relax_J_per_m2": 3.53, "work_to_part_by_PET_MAD_J_per_m2": 1.68, "given_back_as_sides_relax_J_per_m2": {"film": 0.97, "ceramic": 0.03}, "contact_angle_degrees": 0, "metal_surface_energy_J_per_m2": 0.31, "ceramic_surface_energy_mean_of_both_faces_J_per_m2": 2.76, "first_layer_above_highest_ceramic_atom_angstrom": 2.34, "first_layer_to_nearest_ceramic_atom": {"Bi–S": {"least_angstrom": 6.31, "mean_angstrom": 6.48, "film_atoms": 6, "film_atoms_near_the_least": 6, "near_means_within_angstrom": 0.35}, "Bi–Ti": {"least_angstrom": 2.84, "mean_angstrom": 2.93, "film_atoms": 6, "film_atoms_near_the_least": 6, "near_means_within_angstrom": 0.35}, "Bi–C": {"least_angstrom": 3.31, "mean_angstrom": 3.77, "film_atoms": 6, "film_atoms_near_the_least": 1, "near_means_within_angstrom": 0.35}}, "in_the_top_angstrom_of_a_cell_of_the_bare_face": "1 Ti", "area_angstrom2": 106.1, "film_principal_strains": [0.07, -0.0661], "angle_as_laid_between_film_shortest_in_plane_bond_and_face_shortest_repeat_degrees": 17.0, "k_mesh": [3, 2, 1], "crystals": ["Ti₂SC is indexed in P63/mmc, with a = 3.195 Å, c = 11.201 Å, as DFT relaxed it. It started from the Crystallography Open Database's entry 9008971, which PET-MAD relaxed first.", "Bi is indexed in R-3m, with a = 4.521 Å, c = 12.034 Å, as DFT relaxed it. It started from the Crystallography Open Database's entry 9009658, which PET-MAD relaxed first."], "structure_relaxed_by_PET_MAD": {"cell_angstrom": [[-7.989, 2.767, 0.0], [-6.391, -11.069, 0.0], [0.0, 0.0, 32.569]], "elements": ["S", "S", "S", "S", "S", "S", "S", "S", "S", "S", "S", "S", "Ti", "Ti", "Ti", "Ti", "Ti", "Ti", "Ti", "Ti", "Ti", "Ti", "Ti", "Ti", "C", "C", "C", "C", "C", "C", "C", "C", "C", "C", "C", "C", "Ti", "Ti", "Ti", "Ti", "Ti", "Ti", "Ti", "Ti", "Ti", "Ti", "Ti", "Ti", "S", "S", "S", "S", "S", "S", "S", "S", "S", "S", "S", "S", "Ti", "Ti", "Ti", "Ti", "Ti", "Ti", "Ti", "Ti", "Ti", "Ti", "Ti", "Ti", "C", "C", "C", "C", "C", "C", "C", "C", "C", "C", "C", "C", "Ti", "Ti", "Ti", "Ti", "Ti", "Ti", "Ti", "Ti", "Ti", "Ti", "Ti", "Ti", "Bi", "Bi", "Bi", "Bi", "Bi", "Bi", "Bi", "Bi", "Bi", "Bi", "Bi", "Bi", "Bi", "Bi", "Bi", "Bi", "Bi", "Bi", "Bi", "Bi", "Bi", "Bi", "Bi", "Bi", "Bi", "Bi", "Bi", "Bi", "Bi", "Bi", "Bi", "Bi", "Bi", "Bi", "Bi", "Bi"], "positions_angstrom": [[-6.391, -7.38, 5.5], [-9.587, -7.38, 5.5], [-12.782, -7.38, 5.5], [-4.794, -4.612, 5.5], [-7.989, -4.612, 5.5], [-11.184, -4.612, 5.5], [-3.196, -1.845, 5.5], [-6.391, -1.845, 5.5], [-9.587, -1.845, 5.5], [-7.989, -10.147, 5.5], [-4.794, 0.922, 5.5], [-7.989, 0.922, 5.5], [-7.99, -6.457, 7.004], [-11.185, -6.457, 7.004], [-6.392, -9.224, 7.004], [-6.392, -3.69, 7.004], [-9.587, -3.69, 7.004], [-4.794, -6.457, 7.004], [-4.794, -0.922, 7.004], [-7.99, -0.922, 7.004], [-3.196, -3.69, 7.004], [-9.587, -9.224, 7.004], [-6.392, 1.845, 7.004], [-1.599, -0.922, 7.004], [-4.794, -8.302, 8.258], [-7.989, -8.302, 8.258], [-11.184, -8.302, 8.258], [-3.196, -5.534, 8.258], [-6.391, -5.534, 8.258], [-9.587, -5.534, 8.258], [-1.598, -2.767, 8.258], [-4.794, -2.767, 8.258], [-7.989, -2.767, 8.258], [-0.0, 0.0, 8.258], [-3.196, 0.0, 8.258], [-6.391, 0.0, 8.258], [-6.391, -7.38, 9.351], [-9.586, -7.38, 9.351], [-12.782, -7.38, 9.351], [-4.793, -4.612, 9.351], [-7.989, -4.612, 9.351], [-11.184, -4.612, 9.351], [-3.195, -1.845, 9.351], [-6.391, -1.845, 9.351], [-9.586, -1.845, 9.351], [-7.989, -10.147, 9.351], [-4.793, 0.922, 9.351], [-7.989, 0.922, 9.351], [-7.989, -6.459, 11.055], [-11.189, -6.458, 11.056], [-6.392, -9.225, 11.056], [-6.389, -3.693, 11.058], [-9.589, -3.693, 11.056], [-4.795, -6.457, 11.058], [-4.796, -0.926, 11.056], [-7.988, -0.926, 11.056], [-3.201, -3.696, 11.056], [-9.591, -9.226, 11.053], [-6.391, 1.844, 11.054], [-1.599, -0.926, 11.056], [-6.387, -7.378, 12.756], [-9.601, -7.381, 12.739], [-12.793, -7.388, 12.752], [-4.797, -4.619, 12.76], [-7.978, -4.624, 12.746], [-11.194, -4.609, 12.751], [-3.214, -1.861, 12.743], [-6.392, -1.85, 12.76], [-9.593, -1.833, 12.745], [-7.988, -10.136, 12.744], [-4.795, 0.927, 12.748], [-7.975, 0.913, 12.745], [-12.792, -5.539, 13.888], [-7.999, -8.299, 13.866], [-11.192, -8.312, 13.916], [-11.195, -2.764, 13.922], [-6.385, -5.54, 13.927], [-9.585, -5.54, 13.898], [-9.578, -0.018, 13.882], [-4.802, -2.782, 13.923], [-7.99, -2.753, 13.868], [-7.988, 2.784, 13.909], [-3.208, -0.004, 13.891], [-6.388, -0.003, 13.89], [-8.007, -6.483, 14.928], [-11.19, -6.468, 14.923], [-6.402, -9.202, 14.977], [-6.413, -3.698, 14.966], [-9.568, -3.678, 14.891], [-4.801, -6.462, 14.981], [-4.796, -0.914, 14.947], [-7.988, -0.919, 14.989], [-3.188, -3.691, 14.964], [-9.59, -9.229, 14.947], [-6.4, 1.843, 14.964], [-1.597, -0.944, 14.861], [-16.702, -0.096, 17.429], [-12.844, -1.63, 17.422], [-13.533, 3.174, 17.42], [-9.536, 1.426, 17.553], [-16.586, -4.975, 17.423], [-12.543, -6.317, 17.419], [-15.345, -2.374, 19.035], [-11.32, -3.759, 18.955], [-12.119, 0.986, 19.104], [-15.934, 2.254, 19.253], [-14.96, -6.986, 19.111], [-18.956, -5.548, 19.271], [-18.035, -3.289, 21.445], [-14.041, -4.673, 21.445], [-14.573, -0.061, 21.445], [-10.579, -1.444, 21.445], [-11.112, 3.168, 21.445], [-7.117, 1.784, 21.445], [-17.059, -0.676, 23.058], [-13.064, -2.059, 23.058], [-13.597, 2.553, 23.058], [-9.602, 1.169, 23.058], [-16.526, -5.288, 23.058], [-12.532, -6.672, 23.058], [-15.55, -2.674, 25.456], [-11.555, -4.058, 25.456], [-12.088, 0.554, 25.456], [-16.082, 1.938, 25.456], [-15.017, -7.286, 25.456], [-19.011, -5.903, 25.456], [-18.035, -3.289, 27.069], [-14.041, -4.673, 27.069], [-14.573, -0.061, 27.069], [-10.579, -1.444, 27.069], [-11.112, 3.168, 27.069], [-7.117, 1.784, 27.069]]}, "structure_relaxed_by_DFT": {"cell_angstrom": [[-7.989, 2.767, 0.0], [-6.391, -11.069, 0.0], [0.0, 0.0, 32.569]], "elements": ["S", "S", "S", "S", "S", "S", "S", "S", "S", "S", "S", "S", "Ti", "Ti", "Ti", "Ti", "Ti", "Ti", "Ti", "Ti", "Ti", "Ti", "Ti", "Ti", "C", "C", "C", "C", "C", "C", "C", "C", "C", "C", "C", "C", "Ti", "Ti", "Ti", "Ti", "Ti", "Ti", "Ti", "Ti", "Ti", "Ti", "Ti", "Ti", "S", "S", "S", "S", "S", "S", "S", "S", "S", "S", "S", "S", "Ti", "Ti", "Ti", "Ti", "Ti", "Ti", "Ti", "Ti", "Ti", "Ti", "Ti", "Ti", "C", "C", "C", "C", "C", "C", "C", "C", "C", "C", "C", "C", "Ti", "Ti", "Ti", "Ti", "Ti", "Ti", "Ti", "Ti", "Ti", "Ti", "Ti", "Ti", "Bi", "Bi", "Bi", "Bi", "Bi", "Bi", "Bi", "Bi", "Bi", "Bi", "Bi", "Bi", "Bi", "Bi", "Bi", "Bi", "Bi", "Bi", "Bi", "Bi", "Bi", "Bi", "Bi", "Bi", "Bi", "Bi", "Bi", "Bi", "Bi", "Bi", "Bi", "Bi", "Bi", "Bi", "Bi", "Bi"], "positions_angstrom": [[-6.391, -7.38, 5.5], [-9.587, -7.38, 5.5], [-12.782, -7.38, 5.5], [-4.794, -4.612, 5.5], [-7.989, -4.612, 5.5], [-11.184, -4.612, 5.5], [-3.196, -1.845, 5.5], [-6.391, -1.845, 5.5], [-9.587, -1.845, 5.5], [-7.989, -10.147, 5.5], [-4.794, 0.922, 5.5], [-7.989, 0.922, 5.5], [-7.99, -6.457, 7.004], [-11.185, -6.457, 7.004], [-6.392, -9.224, 7.004], [-6.392, -3.69, 7.004], [-9.587, -3.69, 7.004], [-4.794, -6.457, 7.004], [-4.794, -0.922, 7.004], [-7.99, -0.922, 7.004], [-3.196, -3.69, 7.004], [-9.587, -9.224, 7.004], [-6.392, 1.845, 7.004], [-1.599, -0.922, 7.004], [-4.794, -8.302, 8.258], [-7.989, -8.302, 8.258], [-11.184, -8.302, 8.258], [-3.196, -5.534, 8.258], [-6.391, -5.534, 8.258], [-9.587, -5.534, 8.258], [-1.598, -2.767, 8.258], [-4.794, -2.767, 8.258], [-7.989, -2.767, 8.258], [-0.0, 0.0, 8.258], [-3.196, 0.0, 8.258], [-6.391, 0.0, 8.258], [-6.391, -7.38, 9.351], [-9.586, -7.38, 9.351], [-12.782, -7.38, 9.351], [-4.793, -4.612, 9.351], [-7.989, -4.612, 9.351], [-11.184, -4.612, 9.351], [-3.195, -1.845, 9.351], [-6.391, -1.845, 9.351], [-9.586, -1.845, 9.351], [-7.989, -10.147, 9.351], [-4.793, 0.922, 9.351], [-7.989, 0.922, 9.351], [-7.989, -6.454, 11.046], [-11.184, -6.457, 11.05], [-6.388, -9.23, 11.044], [-6.389, -3.692, 11.054], [-9.586, -3.688, 11.053], [-4.789, -6.458, 11.048], [-4.796, -0.928, 11.058], [-7.989, -0.93, 11.058], [-3.193, -3.695, 11.06], [-9.593, -9.229, 11.049], [-6.39, 1.836, 11.051], [-1.6, -0.93, 11.049], [-6.384, -7.378, 12.718], [-9.592, -7.378, 12.731], [-12.77, -7.399, 12.718], [-4.792, -4.619, 12.734], [-7.986, -4.603, 12.729], [-11.181, -4.609, 12.734], [-3.202, -1.85, 12.736], [-6.39, -1.86, 12.742], [-9.589, -1.849, 12.764], [-7.994, -10.163, 12.715], [-4.804, 0.904, 12.74], [-7.984, 0.912, 12.732], [-12.776, -5.538, 13.863], [-7.978, -8.302, 13.812], [-11.18, -8.31, 13.88], [-11.182, -2.777, 13.896], [-6.383, -5.546, 13.868], [-9.59, -5.534, 13.881], [-9.589, -0.001, 13.882], [-4.8, -2.783, 13.892], [-7.985, -2.775, 13.889], [-7.992, 2.748, 13.856], [-3.198, -0.01, 13.879], [-6.39, -0.008, 13.893], [-7.974, -6.45, 14.901], [-11.226, -6.451, 14.933], [-6.386, -9.246, 14.866], [-6.412, -3.719, 14.962], [-9.572, -3.738, 14.958], [-4.764, -6.445, 14.94], [-4.789, -0.945, 14.965], [-7.959, -0.913, 14.935], [-3.229, -3.68, 14.943], [-9.557, -9.226, 14.892], [-6.396, 1.861, 14.961], [-1.598, -0.959, 14.93], [-14.693, 0.815, 17.39], [-12.702, -1.95, 17.391], [-12.544, 3.805, 17.229], [-8.093, 0.951, 17.386], [-15.811, -5.507, 17.115], [-12.952, -7.257, 17.315], [-15.99, -2.063, 17.4], [-11.138, -4.647, 17.376], [-11.16, 0.857, 17.4], [-13.584, 3.299, 20.101], [-15.839, -6.216, 20.032], [-18.639, -4.994, 19.833], [-18.256, -3.053, 22.313], [-14.262, -4.437, 22.313], [-14.795, 0.175, 22.313], [-10.8, -1.208, 22.313], [-11.333, 3.404, 22.313], [-7.339, 2.02, 22.313], [-17.28, -0.44, 23.926], [-13.286, -1.823, 23.926], [-13.818, 2.789, 23.926], [-9.824, 1.405, 23.926], [-16.748, -5.052, 23.926], [-12.753, -6.436, 23.926], [-15.771, -2.438, 26.324], [-11.777, -3.822, 26.324], [-12.31, 0.79, 26.324], [-16.304, 2.174, 26.324], [-15.239, -7.05, 26.324], [-19.233, -5.667, 26.324], [-18.256, -3.053, 27.937], [-14.262, -4.437, 27.937], [-14.795, 0.175, 27.937], [-10.8, -1.208, 27.937], [-11.333, 3.404, 27.937], [-7.339, 2.02, 27.937]]}, "work_of_adhesion_is_capped": "The calculated work to part is larger than the metal's own work of cohesion, so the work of adhesion is the latter. The work to part is the interface's, and a margin of under about 0.1 J/m² doesn't settle which would break first.", "notes_on_the_results": {"warnings": ["The first layer's atoms have moved sideways against one another by 1.2 Å in rms, so that layer has turned or rearranged under the rest of the film, and the results are for that structure. In PET-MAD this placing takes 1.68 J/m² to part, against a median of 1.78 for all 16.", "Relaxed from where they part, the two sides would give 2.84 J/m². The work to part is less, since a side lies lower when it's relaxed as it was first made."]}, "run_times": ["search of a film's placings with PET-MAD (132 atoms): 162 s on 16 vCPUs (AMD EPYC).", "r²SCAN+rVV10 relaxation of a slab, 8 runs (36 to 132 atoms): 31 to 1,784 s each on 16 vCPUs (AMD EPYC, Intel Xeon)."]}